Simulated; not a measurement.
{"formula": "C12H13NO8", "space_group": "P-1", "property": "relaxed structure and formation energy", "method": {"name": "r²SCAN+rVV10", "program": "dft", "known_error": "On molecular and organic crystals with hydrogen in our tests, none with a Hubbard U, it put 14 formation energies 0.1 eV per atom below their measured enthalpies, and made volumes 5% too small, on average. Its competing phases and elements may have used any of our builds. Put on one zero, their energies agreed within 0.13 meV per atom in nine of ten, but about one magnetic run in fifty ended in another state."}, "notes": ["The hull is built from a list of measured and predicted phases of these elements, in the same method. Most of those were relaxed by a learned potential and then loosely by DFT, which in a few left the potential's cell as it was.", "The formation energy leaves out zero-point energy, which matters with so much hydrogen, and in our tests those of compounds rich in N–H bonds lay 0.06 to 0.19 eV per atom below their measured enthalpies.", "The cohesive energy is relative to free atoms, and not to free molecules.", "An organic compound can lie far above the hull and still keep, since its bonds change only over high barriers.", "The groups are judged by their atoms' distances, and leave out bonds to metals.", "A label such as C1 counts that element's sites, in the structure's order.", "The formation energy is relative to graphite, H₂ molecules, O₂ molecules and N₂ molecules.", "Our list of phases has no other structure of this formula, so none was compared.", "In a crystal of molecules, the gap in r²SCAN+rVV10 was typically 35 to 45% narrower than by G₀W₀ in our tests."], "structure": {"cell": {"a": 7.328, "b": 9.518, "c": 9.677, "alpha": 95.26, "beta": 96.89, "gamma": 111.75}, "sites": [["C", "2i", 0.2162, 0.3491, 0.107], ["C", "2i", 0.2388, 0.1626, 0.2633], ["C", "2i", 0.2426, 1.0017, 0.4443], ["C", "2i", 0.239, 0.2021, 0.1289], ["C", "2i", 0.2467, 0.0235, 0.2923], ["C", "2i", 0.2297, 0.621, 0.6944], ["C", "2i", 0.254, 0.1025, 0.0195], ["C", "2i", 0.2627, 0.7654, 0.1885], ["C", "2i", 0.2485, 0.1402, 0.8735], ["C", "2i", 0.2623, 0.9228, 0.1818], ["C", "2i", 0.2696, 0.967, 0.0486], ["C", "2i", 0.2595, 0.5226, 0.574], ["H", "2i", 0.0913, 0.4451, 0.8046], ["H", "2i", 0.0921, 0.6399, 0.6718], ["H", "2i", 0.1795, 0.7842, 0.3925], ["H", "2i", 0.1365, 0.4107, 0.5503], ["H", "2i", 0.2102, 0.6104, 0.9083], ["H", "2i", 0.2298, 0.2392, 0.3498], ["H", "2i", 0.2587, 0.068, 0.6842], ["H", "2i", 0.2819, 0.8906, 0.9641], ["H", "2i", 0.2689, 0.5779, 0.4798], ["H", "2i", 0.3388, 0.5144, 0.8436], ["H", "2i", 0.3523, 0.7325, 0.721], ["H", "2i", 0.3629, 0.5689, 0.1259], ["H", "2i", 0.3966, 0.5034, 0.6011], ["O", "2i", 0.0546, 0.356, 0.0752], ["O", "2i", 0.1775, 0.6873, 0.2787], ["O", "2i", 0.2024, 0.8669, 0.4808], ["O", "2i", 0.2349, 0.2587, 0.8454], ["O", "2i", 0.2554, 0.0333, 0.7805], ["O", "2i", 0.2759, 0.1135, 0.5334], ["O", "2i", 0.3424, 0.7151, 0.0991], ["O", "2i", 0.3864, 0.4689, 0.1363], ["N", "2i", 0.2178, 0.5434, 0.8218]], "relaxed_in": "r²SCAN+rVV10", "before_relaxation": {"source": "a measured one from the Crystallography Open Database", "space_group": "P-1", "cell": {"a": 7.421, "b": 9.577, "c": 9.726, "alpha": 94.83, "beta": 94.47, "gamma": 110.87}, "sites": [["C", "2i", 0.2137, 0.3453, 0.1057], ["C", "2i", 0.2325, 0.1562, 0.259], ["C", "2i", 0.2354, 0.9946, 0.4396], ["C", "2i", 0.2355, 0.1976, 0.1258], ["C", "2i", 0.2398, 0.0175, 0.2875], ["C", "2i", 0.2408, 0.6236, 0.6936], ["C", "2i", 0.2529, 0.1002, 0.0166], ["C", "2i", 0.2545, 0.7606, 0.1846], ["C", "2i", 0.2546, 0.1408, 0.8712], ["C", "2i", 0.2551, 0.9184, 0.1771], ["C", "2i", 0.2654, 0.9639, 0.0446], ["C", "2i", 0.2765, 0.5306, 0.5738], ["H", "2i", 0.108, 0.46, 0.803], ["H", "2i", 0.127, 0.642, 0.6767], ["H", "2i", 0.163, 0.784, 0.394], ["H", "2i", 0.164, 0.436, 0.547], ["H", "2i", 0.208, 0.6024, 0.8944], ["H", "2i", 0.221, 0.2232, 0.3355], ["H", "2i", 0.271, 0.064, 0.694], ["H", "2i", 0.28, 0.8967, 0.9719], ["H", "2i", 0.293, 0.582, 0.492], ["H", "2i", 0.321, 0.512, 0.8406], ["H", "2i", 0.346, 0.715, 0.723], ["H", "2i", 0.354, 0.548, 0.1249], ["H", "2i", 0.385, 0.508, 0.5968], ["O", "2i", 0.0585, 0.3551, 0.0745], ["O", "2i", 0.1677, 0.6844, 0.2766], ["O", "2i", 0.1827, 0.8599, 0.4761], ["O", "2i", 0.244, 0.2591, 0.8429], ["O", "2i", 0.2657, 0.0355, 0.78], ["O", "2i", 0.2788, 0.1051, 0.5265], ["O", "2i", 0.3351, 0.7101, 0.0952], ["O", "2i", 0.3793, 0.4609, 0.134], ["N", "2i", 0.2171, 0.5419, 0.8183]]}}, "values": {"formation_energy_eV_per_atom": -0.576, "energy_above_hull_meV_per_atom": 145, "cohesive_energy_eV_per_atom": 5.0, "band_gap_eV": 3.31, "gap_is_direct": false, "least_direct_gap_eV": 3.32, "density_g_per_cm3": 1.61, "volume_Å3_per_atom": 9.05, "magnetic_order": "none", "covalent_groups_of_non_metals_per_formula_unit": {"C10H5O8": 1, "C2H8N": 1}, "dimensions_of_bonding": 0, "is_polar": false, "nearest_neighbours_Å": {"H–O": 1.02, "H–N": 1.03, "C–H": 1.08, "C–O": 1.21, "C–C": 1.39}, "neighbours": {"C1, C3, C8 and C9": "2 O at 1.21 to 1.32 Å (121 to 124° apart) and 1 C at 1.49 to 1.51 Å", "C2 and C11": "1 H at 1.08 Å and 2 C at 1.39 to 1.40 Å (C–C–C 122 to 123°)", "C4, C5, C7 and C10": "3 C at 1.39 to 1.51 Å", "C6": "2 H at 1.09 Å (108° apart), 1 N at 1.49 Å and 1 C at 1.51 Å (N–C–C 109°)", "C12": "3 H at 1.09 Å and 1 C at 1.51 Å", "H1, H5 and H10": "1 N at 1.03 Å, facing 1 O at 1.93 to 1.96 Å (N–H···O 145 to 159°)", "H2, H4, H6, H8, H9, H11 and H13": "1 C at 1.08 to 1.09 Å", "H3": "2 O at 1.06 and 1.37 Å (172° apart)", "H7": "1 O at 1.02 Å, facing 1 O at 1.57 Å (O–H···O 175°)", "H12": "1 O at 1.04 Å, facing 1 O at 1.50 Å (O–H···O 174°)", "O1, O4, O6 and O7": "1 C at 1.21 to 1.25 Å", "O2": "1 C at 1.27 Å and 1 H at 1.37 Å", "O3, O5 and O8": "1 H at 1.02 to 1.06 Å and 1 C at 1.30 to 1.32 Å", "N": "3 H at 1.03 Å and 1 C at 1.49 Å"}, "lowest_mixture_of_other_formulas": [{"formula": "H2O", "space_group": "R-3", "share_of_atoms": 0.353, "formation_energy_eV_per_atom": -1.067, "structure_is_from": "the Materials Project"}, {"formula": "C", "share_of_atoms": 0.309}, {"formula": "NH4HCO3", "space_group": "Pccn", "share_of_atoms": 0.294, "formation_energy_eV_per_atom": -0.965, "structure_is_from": "the Materials Project"}, {"formula": "CO2", "space_group": "Pa-3", "share_of_atoms": 0.044, "formation_energy_eV_per_atom": -1.384, "structure_is_from": "the Materials Project"}], "energy_above_that_mixture_meV_per_atom": 145}, "measured": ["Measured at 102 K: a = 7.421 Å, b = 9.577 Å, c = 9.726 Å, α = 94.83°, β = 94.47° and γ = 110.87° (Ejsmont and Zaleski, Acta Crystallographica E, 2006; COD 2209744). The relaxed volume is 3.7% smaller. In the measured cell, the relaxed fractional coordinates put every atom but H within 0.14 Å of its measured place, and every H within 0.27 Å. A measured place of H is often rough, above all where it was found with X-rays, which hardly see H and put it too near the atom that it is bonded to."], "notes_on_the_results": {"notes": ["DFT reaches this structure both by itself and after a learned potential has taken the relaxation's first steps. No distortion of lower symmetry was looked for, except any that an order of spins or orbitals brings, so the crystal may be unstable against one.", "The strongest bonds, judged by their lengths, form separate C₁₀H₅O₈ and C₂H₈N groups, and the shortest contact between those is H–O at 1.50 Å. That joins two of one kind of part, and not parts of different kinds. Between atoms other than H it is O–O at 2.53 Å.", "No moments survive from a start with parallel spins.", "The band gap is indirect, from a point near k = (−0.56, 0.37, 0.47) to the zone-boundary point k = (0.5, −0.5, 0). The least direct gap lies at the zone-boundary point k = (0.5, −0.5, 0). Here k is in the reciprocal axes of the conventional cell."]}, "run_times": {"relaxation_and_ground_state": ["The learned potential PET-MAD, first guess at the structure, which DFT may not use (68 atoms): 82 s on 4 vCPUs (AMD EPYC).", "r²SCAN+rVV10 single point, 2 runs (68 atoms, 18 k-points, spin-polarised): 19 to 21 s each on 16 vCPUs (Intel Xeon).", "r²SCAN+rVV10 relaxation, 4 runs (68 atoms): from 14 s (18 k-points, 2 steps) to 55 s (72 k-points, 2 steps) on 16 vCPUs, summing to 2.2 min.", "r²SCAN+rVV10 single point with band energies, 2 runs (68 atoms, 18 k-points): 32 s (bands at 38 k-points) and 55 s (bands at 78 k-points) on 16 vCPUs (Intel Xeon).", "Together these used 75 vCPU-minutes."]}}